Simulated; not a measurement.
{"formula": "SrB12Cl12", "space_group": "P31c", "property": "relaxed structure and formation energy", "method": {"name": "r²SCAN", "program": "dft", "known_error": "On oxides and halides in our tests, it missed measured formation enthalpies by 0.07 eV per atom and volumes by 1% on average. Its competing phases and elements may have used any of our builds. Put on one zero, their energies agreed within 0.13 meV per atom in nine of ten, but about one magnetic run in fifty ended in another state."}, "notes": ["A learned potential took the relaxation's first steps, and DFT finished it. No distortion of lower symmetry was looked for, except any that an order of spins or orbitals brings, so the crystal may be unstable against one.", "The hull is built from a list of measured and predicted phases of these elements, in the same method. Most of those were relaxed by a learned potential and then loosely by DFT, which in a few left the potential's cell as it was.", "A label such as B1 counts that element's sites, in the structure's order.", "The formation energy is relative to fcc Sr (ferromagnetic in r²SCAN, unlike the real metal; the moments lower that metal by about 8 meV per Sr atom), α-rhombohedral B and Cl₂ molecules.", "Our list of phases has no other structure of this formula, so none was compared.", "The gap in r²SCAN is typically 20 to 30% too narrow, by our tests."], "structure": {"cell": {"a": 9.055, "c": 14.772}, "sites": [["Sr", "2b", "1/3", "2/3", 0.0017], ["B", "6c", 0.1257, 0.5256, 0.3441], ["B", "6c", 0.1905, 0.7326, 0.387], ["B", "6c", 0.2053, 0.5786, 0.4558], ["B", "6c", 0.2467, 0.7087, 0.2744], ["Cl", "6c", 0.038, 0.7956, 0.4131], ["Cl", "6c", 0.0638, 0.4778, 0.5493], ["Cl", "6c", 0.0962, 0.4729, 0.8248], ["Cl", "6c", 0.1619, 0.756, 0.1758]], "relaxed_in": "r²SCAN", "before_relaxation": {"source": "a guess, made by putting other elements into another crystal's structure, and relaxing or resizing it with learned potentials", "space_group": "P31c", "cell": {"a": 9.03, "c": 14.654}, "sites": [["Sr", "2b", "1/3", "2/3", 0], ["B", "6c", 0.1255, 0.5243, 0.344], ["B", "6c", 0.1893, 0.7312, 0.3872], ["B", "6c", 0.2054, 0.5777, 0.4564], ["B", "6c", 0.246, 0.7082, 0.2738], ["Cl", "6c", 0.035, 0.7923, 0.4137], ["Cl", "6c", 0.0639, 0.4754, 0.5506], ["Cl", "6c", 0.0969, 0.4718, 0.824], ["Cl", "6c", 0.1604, 0.7553, 0.1747]]}}, "values": {"formation_energy_eV_per_atom": -1.042, "energy_above_hull_meV_per_atom": 0, "cohesive_energy_eV_per_atom": 4.71, "band_gap_eV": 3.73, "gap_is_direct": true, "least_direct_gap_eV": 3.73, "density_g_per_cm3": 2.03, "volume_Å3_per_atom": 20.98, "magnetic_order": "none", "dimensions_of_bonding": 3, "is_polar": true, "nearest_neighbours_Å": {"B–B": 1.77, "B–Cl": 1.78, "Sr–Cl": 3.23}, "neighbours": {"Sr": "9 Cl (3 at 3.23, 3 at 3.28 and 3 at 3.31 Å)", "B1, B2, B3 and B4": "5 B at 1.77 to 1.79 Å and 1 Cl at 1.78 to 1.80 Å", "Cl1": "1 B at 1.78 Å", "Cl2, Cl3 and Cl4": "1 B at 1.79 to 1.80 Å and 1 Sr at 3.23 to 3.31 Å"}, "lowest_mixture_of_other_formulas": [{"formula": "BCl3", "space_group": "P6_3/m", "share_of_atoms": 0.533, "formation_energy_eV_per_atom": -1.123, "structure_is_from": "the Materials Project"}, {"formula": "B", "share_of_atoms": 0.347}, {"formula": "SrCl2", "space_group": "Fm-3m", "share_of_atoms": 0.12, "formation_energy_eV_per_atom": -2.853, "structure_is_from": "the Materials Project"}], "energy_above_that_mixture_meV_per_atom": -101}, "notes_on_the_results": {"notes": ["The relaxed crystal is itself among the listed phases, one built by analogy with a form of SrB₁₂H₁₂.", "No moments survive from a start with parallel spins.", "The band gap is direct, at Γ."]}, "run_times": {"relaxation_and_ground_state": ["The learned potential PET-MAD, first guess at the structure, which DFT may not use (50 atoms): 19 s on 4 vCPUs (AMD EPYC).", "r²SCAN single point, 2 runs (50 atoms): 18 s (48 k-points) and 21 s (12 k-points, spin-polarised) on 16 vCPUs (Intel Xeon).", "r²SCAN relaxation (50 atoms, 12 k-points, 5 steps): 21 s on 16 vCPUs (Intel Xeon).", "r²SCAN single point with band energies, 2 runs (50 atoms, 12 k-points): 21 s (bands at 30 k-points) and 23 s (bands at 3 k-points) on 16 vCPUs.", "Together these used 29 vCPU-minutes."]}}